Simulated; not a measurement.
{"formula": "BiSCl", "space_group": "Pnma", "property": "spin–orbit splittings at the band edges", "method": {"name": "r²SCAN with spin–orbit coupling", "program": "dft", "known_error": "In our tests on 11 semiconductors with no atom heavier than tellurium, r²SCAN's split-off energies were typically 5% under the measured ones (in Carrier and Wei, arXiv:cond-mat/0403409), while its gaps are usually too narrow, and its spin splittings have had only one test against measurement (Sakano et al., arXiv:1205.3005)."}, "notes": ["The bands, and so the gap, were made self-consistent with spin–orbit coupling, with no atom moved.", "The crystal has an inversion, which with time reversal keeps every level twofold, so no band's spins are split.", "Coordinates of k are in the reciprocal axes of the conventional cell.", "The remaining notes are on the crystal's structure and ground state.", "Without spin–orbit coupling, the gap in r²SCAN+rVV10 of a compound of Pb, Bi or Po can be far wider than the real one, as it is in PbTe and Bi₂Te₃.", "With spin–orbit coupling a gap in r²SCAN+rVV10 is usually too narrow, so it needn't be nearer the real one than the gap without."], "structure": {"cell": {"a": 7.815, "b": 3.99, "c": 9.898}, "sites": [["Bi", "4c", 0.1394, 0.25, 0.1342], ["S", "4c", 0.3225, 0.25, 0.451], ["Cl", "4c", 0.0175, 0.25, 0.6909]], "relaxed_in": "r²SCAN+rVV10", "starting_structure": "a measured one from the Crystallography Open Database"}, "values": {"r²SCAN_gap_without_the_coupling_eV": 2.16, "r²SCAN_gap_with_the_coupling_eV": 1.51, "valence_top_at": "near k = (0, 0.17, 0)", "conduction_bottom_at": "Γ", "valence_spin_splitting_meV": 0, "valence_spin_splitting_coefficient_α_eV_Å": 0, "conduction_spin_splitting_meV": 0, "conduction_spin_splitting_coefficient_α_eV_Å": 0}, "measured": ["The measured band gap is 1.89 eV, at an unstated temperature, taken here to be of the form with space group Pnma (quoted by Shi et al., Physical Review B, 2016).", "A measured gap includes the effects of vibrations and of spin–orbit coupling, which usually narrow it, and an optical one is lower again by the exciton's binding. Where the gap is indirect, a value that isn't said to be direct or indirect may be the lowest direct gap.", "Measured: band gap 1.89 eV (experimental value quoted from Springer Materials).", "Measured: band gap 1.9 eV (powder)."], "ground_state": {"method": "r²SCAN+rVV10", "program": "dft", "energy_above_hull_meV_per_atom": 0, "magnetic_order": "none"}, "notes_on_the_results": {"notes": ["Without the coupling, neither edge is a threefold level that lies clear of the other bands, so no split-off energy is given."]}, "run_times": {"this_property": ["r²SCAN single point, 2 runs (12 atoms): 6 s (36 k-points) and 9 s (126 k-points) on 4 vCPUs (AMD EPYC).", "r²SCAN single point with band energies (12 atoms, 36 k-points, bands at 68 k-points): 13 s on 16 vCPUs (Intel Xeon).", "r²SCAN single point with band energies (12 atoms, 36 k-points, bands at 21 k-points): 7 s on 4 vCPUs (AMD EPYC).", "r²SCAN+SOC single point with band energies (12 atoms, 36 k-points, with a search for the band edges over many further k-points): 17 s on 16 vCPUs (Intel Xeon).", "Together these used 9.5 vCPU-minutes."]}}